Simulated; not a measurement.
{"formula": "HfPdAuGa", "space_group": "F-43m", "property": "orbital make-up of the electronic states", "method": {"name": "r²SCAN, with Löwdin's projections of the states", "program": "our DFT code", "known_error": "In our tests on 61 crystals, our DFT code and VASP agreed within 0.05 eV on a centre and 1 point on a share nine times in ten, but another choice of orbitals often changes a share by 10 to 60% of itself, and typically moves a centre by 0.1 eV, or by 0.3 for an early metal's d and 0.7 for a metal's p."}, "notes": ["Our DFT code projects the states on free atoms' orbitals, made orthogonal by Löwdin's method, and our own script averages over energy, so counts and shares are approximate.", "A shell's centre is the mean energy of the middle 80% of its filled states, over all its element's atoms, and its marks are the means around their 10% and 90% points. Its count includes its share of the bonds, so a formally empty shell has one too.", "Energies are from the Fermi level, and states are counted down to −12 eV, or −17 for Hf 5d, Ga 4s and Ga 4p. A shell may have gaps between its marks, so its centre is a mean and needn't be a level. Weight in a distant band can pull a mark far out, and the centre too.", "Densities of states are of both spins, and are converged to about 5%, except beside narrow peaks and in dips. Those at the Fermi level are averaged over about 0.1 eV, so beside a steep edge they take in its tail.", "The rest of the states lies in shells that aren't named, such as most elements' outer s, or in no orbital, as between the atoms. Most metals' empty p shells aren't projected on, so their neighbours' counts and shares take in part of that weight.", "These states are calculated without spin–orbit coupling, which would split Au 5d and Hf 5d."], "values": {"filled_shells": {"Hf 5d": {"electrons_per_atom": 3.0, "centre_eV": -3.2, "lower_mark_eV": -6.9, "upper_mark_eV": -0.4}, "Pd 4d": {"electrons_per_atom": 9.3, "centre_eV": -3.52, "lower_mark_eV": -5.2, "upper_mark_eV": -1.9}, "Au 5d": {"electrons_per_atom": 9.5, "centre_eV": -5.72, "lower_mark_eV": -6.6, "upper_mark_eV": -3.7}, "Ga 4s": {"electrons_per_atom": 1.2, "centre_eV": -7.18, "lower_mark_eV": -9.3, "upper_mark_eV": -2.1}, "Ga 4p": {"electrons_per_atom": 2.6, "centre_eV": -3.62, "lower_mark_eV": -6.9, "upper_mark_eV": -0.6}}, "states_at_the_fermi_level_per_eV_per_atom": 0.37, "mean_states_per_eV_per_atom_in_ranges_from_the_fermi_level": {"−1.5 to 0 eV": 0.48, "−0.3 to 0 eV": 0.48, "0 to 0.3 eV": 0.31, "0 to 1.5 eV": 0.33}, "shares_at_the_fermi_level_percent": {"Hf 5d": 47, "Ga 4p": 20, "Pd 4d": 14, "Au 5d": 8, "Ga 4s": 2, "the rest": 10}, "states_at_the_fermi_level_per_eV_per_atom_of_its_element": {"Hf 5d": 0.69, "Pd 4d": 0.2, "Au 5d": 0.11, "Ga 4s": 0.03, "Ga 4p": 0.29}}, "structure": {"cell": {"a": 6.478}, "sites": [["Hf", "4a", 0, 0, 0], ["Pd", "4c", 0.25, 0.25, 0.25], ["Au", "4d", 0.75, 0.75, 0.75], ["Ga", "4b", 0.5, 0.5, 0.5]], "relaxed_in": "r²SCAN", "starting_structure": "a calculated one from the Alexandria database"}, "ground_state": {"method": "r²SCAN", "program": "our DFT code", "energy_above_hull_meV_per_atom": 116, "magnetic_order": "none"}, "notes_on_the_results": {"notes": ["Within 1.5 eV of the Fermi level the density of states, per eV and atom and averaged over about 0.1 eV, is highest (0.61) at the lower end of that range. Within 1.5 eV of the Fermi level it is lowest (0.24) at +0.60 eV."]}, "run_times": {"this_property": ["Our DFT code, r²SCAN single point with density of states (4 atoms, 10×10×10 k-mesh, 18×18×18 k-mesh for the density of states): 42 s on 4 vCPUs (Intel Xeon)."]}}